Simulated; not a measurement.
{"fragment": "CH3CH2CH3", "formula": "C3H8", "face": "tetragonal MoSi₂(110)", "about": "Part of a network of reactions for the thermal atomic layer deposition of MoSi2 on itself. The slab was cut from the crystal at rev-vdW-DF2's lattice (a = 3.215, c = 7.867 Å), and is 6.8 Å thick, with its lowest 50% of atoms held and Mo and Si outermost. In rev-vdW-DF2 its surface energy is 8% above that of the lowest face that was tried, (112), at chemical potentials midway between those of the film's equilibria with its two neighbouring solids. In rev-vdW-DF2's tests of this slab with Cl, CO and an adatom, a finer k-mesh than the energies' moved an energy of adsorption by up to 0.005 eV (0.2%), a wider cell (where the site was the same) by 0.007 eV (0.3%), and more held layers by 0.04 eV (2.1%), where the percentages are of those energies' mean size. The film is taken to be this form of the crystal, though it may grow in another, or be amorphous.", "method": "Plane-wave PAW DFT. rev-vdW-DF2 made the structures and vibrations, from starts that learned potentials proposed, and r²SCAN+rVV10, optB88-vdW and RPBE are single points on those structures. optB88-vdW is close kin to rev-vdW-DF2, so their agreement shows little, and RPBE has no dispersion, so it binds large fragments too weakly. A star marks what is adsorbed. Each fragment is alone in its cell on a clean face, where a film that grows is crowded and rough. Energies are electronic, with no zero-point energy unless they say so. The slab is Mo28Si56, with its lowest 42 atoms held, in a cell of 1.25 nm² by 25 Å, with a dipole correction. Its k-mesh is 2×2 shifted for structures and 3×3 for energies, which are extrapolated from a Gaussian smearing of 0.2 eV. Each energy had a search for lower electronic states. rev-vdW-DF2's also tested for a magnet, and the other methods have spin only where it found one. Free molecules and solids were relaxed in rev-vdW-DF2 too, in cells and meshes of their own, and each method has one cutoff for them and the slab. Atoms count as bonded within 1.22 times the sum of their covalent radii plus 0.1 Å, and hollows of different stacking aren't told apart. Wavenumbers are with the slab held still, so by the reduced mass the stretch of a bond to one of its atoms is too low, by up to about half where that atom is much the lighter.", "search": "The learned potential PET-MAD relaxed 112 starts, which were made by docking it at random sites. It then tried 64 changes to the lowest. Another learned potential relaxed 144 more starts. DFT relaxed 5 of the proposed structures.", "known_errors": ["Against 9 binding energies of H, O and small molecules on Ru, Rh and Ir, derived from measurements, the mean absolute error was 0.33 eV (29% of the mean size) in rev-vdW-DF2, 0.49 (43%) in r²SCAN+rVV10, 0.33 (29%) in optB88-vdW and 0.29 (25%) in RPBE. In rev-vdW-DF2, all of them were too strong. RPBE's error is mostly that of NH₃ and two alkanes, which it binds too weakly or not at all. In rev-vdW-DF2, 7 differences between them of over 0.2 eV (0.61 on average) were 25% off, and 100% had the right sign. So rev-vdW-DF2 missed our pass mark (0.2 eV and 25%, with differences under 50% off and 85% right in sign). Trends between faces are barely tested. No measured case had a halogen, a precursor or a large ligand, or was on Mo or a compound.", "A random 75 early fragments were searched again, about three times as hard and from another seed. In rev-vdW-DF2 that found a state over 0.1 eV lower (3% of a mean formation energy) in 6 of them, by at most 0.8 eV. The larger ones among them had had about 50 to 65 starts on PET-MAD, where later ones have 112."], "adsorption_energy_eV": {"reaction": "CH3CH2CH3(g) → CH3CH2CH3*", "rev-vdW-DF2": -0.49, "r²SCAN+rVV10": -0.52, "optB88-vdW": -0.54, "RPBE": 0.14, "range": "0.68 eV, 161% of their mean size (0.05 eV without RPBE)", "signs": "differ, but only by RPBE's"}, "formation_energy_eV": {"reaction": "3 CH4(g) → CH3CH2CH3* + 2 H2(g)", "rev-vdW-DF2": 0.84, "r²SCAN+rVV10": 0.99, "optB88-vdW": 0.79, "RPBE": 1.74, "range": "0.95 eV, 87% of their mean size (0.20 eV without RPBE)", "signs": "agree"}, "desorption": {"about": "Whole, by detailed balance with an ideal gas, assuming that every collision sticks with no barrier, on 15 sites a nm². It may react sooner. The adsorbate's atoms vibrate harmonically on a rigid slab, with imaginary modes and those under 50 cm⁻¹ raised to that, which understates the entropy of what is loosely bound.", "°C": [200, 300, 400], "rev-vdW-DF2_zero_point_change_on_adsorbing_eV": -0.01, "free_energy_of_adsorption_at_10_Pa_eV": {"rev-vdW-DF2": [0.6, 0.81, 1.03], "r²SCAN+rVV10": [0.57, 0.78, 1.0], "optB88-vdW": [0.54, 0.76, 0.98]}, "log10_rate_constant_per_s": {"rev-vdW-DF2": [10.4, 11.2, 11.7], "r²SCAN+rVV10": [10.1, 10.9, 11.5], "optB88-vdW": [9.9, 10.7, 11.3], "range": [0.5, 0.5, 0.4]}, "unbound_at_this_structure_or_too_weakly_bound_for_a_rate_in": ["RPBE"]}, "in_rev-vdW-DF2": {"bonded": "H to 1 Mo", "bonds_to_the_slab_Å": {"H6–Mo(s)": [2.08]}, "own_bonds_Å": {"C1–C5": 1.52, "C5–C8": 1.52}, "bader_charge_e": -0.01, "bader_charges_e": {"C1": 0.03, "C5": 0.07, "C8": 0.03}, "work_function_eV": {"clean": 4.45, "with_it": 4.11}, "d_band_centre_of_the_bonded_atoms_when_clean_eV": -0.11, "largest_move_of_a_slab_atom_Å": 0.02, "wavenumbers_cm-1": "41 46 49 92 96 137 223 275 370 752 846 868 903 1027 1144 1161 1177 1304 1344 1351 1370 1430 1435 1446 1450 2607 2930 2933 2975 2995 3001 3001 3006", "structure_Å": "C1 0.00 0.00 3.67; H2 0.25 1.07 3.60; H3 0.80 -0.57 3.18; H4 -0.01 -0.28 4.74; C5 -1.35 -0.28 3.03; H6 -1.28 0.08 1.96; H7 -1.57 -1.36 3.01; C8 -2.51 0.49 3.66; H9 -2.61 0.23 4.73; H10 -3.46 0.26 3.17; H11 -2.34 1.58 3.60; Mo(s) -1.35 -0.27 -0.09"}, "run_times": ["a search for a fragment's poses with the learned potential PET-MAD (95 atoms): 554 s on 16 vCPUs (AMD EPYC).", "relaxations with a learned potential, and not DFT (95 atoms): 27 s on one shared H100.", "rev-vdW-DF2 relaxation of a slab, 6 runs (84 to 95 atoms): 23 to 457 s each on 16 vCPUs (AMD EPYC, Intel Xeon).", "rev-vdW-DF2 single point on a slab, with a search for lower electronic states, 3 runs (84 to 95 atoms): 23 to 313 s each on 16 vCPUs (AMD EPYC).", "r²SCAN+rVV10 single point on a slab, with a search for lower electronic states, 2 runs (84 to 95 atoms): 89 to 175 s each on 16 vCPUs (AMD EPYC).", "optB88-vdW single point on a slab, with a search for lower electronic states, 2 runs (84 to 95 atoms): 34 to 114 s each on 16 vCPUs (AMD EPYC, Intel Xeon).", "RPBE single point on a slab, with a search for lower electronic states, 2 runs (84 to 95 atoms): 37 to 56 s each on 16 vCPUs (AMD EPYC, Intel Xeon).", "rev-vdW-DF2 force constants of an adsorbate by finite differences in the DFT code, 2 runs (95 atoms): 498 to 715 s each on 16 vCPUs (AMD EPYC, Intel Xeon)."]}